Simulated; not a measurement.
{"formula": "SrMgGe2O6", "space_group": "C2/c", "property": "orbital make-up of the electronic states", "method": {"name": "r²SCAN, with Löwdin's projections of the states", "program": "our DFT code", "known_error": "In our tests on 61 crystals, our DFT code and VASP agreed within 0.05 eV on a centre and 1 point on a share nine times in ten, but another choice of orbitals often changes a share by 10 to 60% of itself, and typically moves a centre by 0.1 eV, or by 0.3 for an early metal's d and 0.7 for a metal's p."}, "notes": ["Our DFT code projects the states on free atoms' orbitals, made orthogonal by Löwdin's method, and our own script averages over energy, so counts and shares are approximate.", "A shell's centre is the mean energy of the middle 80% of its filled states, over all its element's atoms, and its marks are the means around their 10% and 90% points. Its count includes its share of the bonds, so a formally empty shell has one too.", "What a shell has below the lowest energy that is counted, as in the 2s bands of N, O and F, is left out, so its count can be short.", "Energies are from the valence-band top, and states are counted down to −12 eV, or −17 for Ge 4s. A shell may have gaps between its marks, so its centre is a mean and needn't be a level. Weight in a distant band can pull a mark far out, and the centre too.", "The shares of the highest filled and the lowest empty state are means over any states that are degenerate with them. Those within 0.3 eV can differ, since a flatter band nearby can outweigh that state.", "The empty d shell of Sr is projected on for the shares, and not for the counts.", "The d shell of Sr is wide enough to take in part of the neighbours' states, so its weight in the filled states can be too high.", "The remaining notes are on the crystal's structure and ground state.", "The gap in r²SCAN is typically 20 to 30% too narrow, by our tests."], "caution": "Some of these results are doubtful; see the notes after them.", "structure": {"cell": {"a": 10.206, "b": 10.436, "c": 5.815, "beta": 110.45}, "sites": [["Sr", "4e", 0, 0.1122, 0.25], ["Mg", "4e", 0, 0.7722, 0.25], ["Ge", "8f", 0.1927, 0.4197, 0.1942], ["O", "8f", 0.1057, 0.28, 0.0791], ["O", "8f", 0.125, 0.0937, 0.6942], ["O", "8f", 0.1485, 0.4628, 0.4565]], "relaxed_in": "r²SCAN", "starting_structure": "a calculated one from the Alexandria database"}, "values": {"filled_shells": {"Ge 4s": {"electrons_per_atom": 0.5, "centre_eV": -6.89, "lower_mark_eV": -8.1, "upper_mark_eV": -4.8}, "Ge 4p": {"electrons_per_atom": 1.0, "centre_eV": -3.52, "lower_mark_eV": -5.5, "upper_mark_eV": -1.8}, "O 2p": {"electrons_per_atom": 5.2, "centre_eV": -1.76, "lower_mark_eV": -4.8, "upper_mark_eV": -0.3}}, "shares_within_0.3_eV_of_the_valence_band_top_percent": {"O 2p": 97, "Sr 4d": 1, "the rest": 2}, "shares_within_0.3_eV_of_the_conduction_band_bottom_percent": {"Ge 4s": 23, "O 2p": 11, "Ge 4p": 4, "Sr 4d": 1, "the rest": 60}, "shares_of_the_highest_filled_state_percent": {"O 2p": 98, "the rest": 2}, "shares_of_the_lowest_empty_state_percent": {"Ge 4s": 22, "O 2p": 8, "Ge 4p": 4, "Sr 4d": 1, "the rest": 65}}, "ground_state": {"method": "r²SCAN", "program": "our DFT code", "energy_above_hull_meV_per_atom": 112, "magnetic_order": "none"}, "notes_on_the_results": {"notes": ["The rest of the states lies in shells that aren't named, such as most elements' outer s, or in no orbital, as between the atoms. At the conduction-band bottom it is so large that the named shells are a poor description. Most metals' empty p shells aren't projected on, so their neighbours' counts and shares take in part of that weight.", "The remaining notes are on the crystal's structure and ground state.", "The crystal lies 112 meV per atom above another structure of this formula, one built by analogy with a form of CaMgGe₂O₆, in space group C2/c too but with its atoms arranged differently."]}, "run_times": {"this_property": ["Our DFT code, r²SCAN single point with density of states, 2 runs (20 atoms, 80 k-points, 640-point k-mesh for the density of states): 31 to 33 s each on 16 vCPUs (AMD EPYC).", "Of these, the runs added for the analysis of the shells (methods run: r²SCAN) used 8.8 vCPU-minutes.", "Of these, the runs added for the analysis of the band edges (methods run: r²SCAN) used 8.3 vCPU-minutes.", "A calculation may also rest on runs that weren't added for it."]}}